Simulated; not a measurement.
{"formula": "Y2BiGaS6", "space_group": "P2_1/m", "property": "orbital make-up of the electronic states", "method": {"name": "r²SCAN+rVV10, with Löwdin's projections of the states", "program": "our DFT code", "known_error": "In our tests on 61 crystals, our DFT code and VASP agreed within 0.05 eV on a centre and 1 point on a share nine times in ten, but another choice of orbitals often changes a share by 10 to 60% of itself, and typically moves a centre by 0.1 eV, or by 0.3 for an early metal's d and 0.7 for a metal's p."}, "notes": ["Our DFT code projects the states on free atoms' orbitals, made orthogonal by Löwdin's method, and our own script averages over energy, so counts and shares are approximate.", "A shell's centre is the mean energy of the middle 80% of its filled states, over all its element's atoms, and its marks are the means around their 10% and 90% points. Its count includes its share of the bonds, so a formally empty shell has one too.", "Energies are from the valence-band top, and states are counted down to −17 eV. A shell may have gaps between its marks, so its centre is a mean and needn't be a level. Weight in a distant band can pull a mark far out, and the centre too.", "The shares of the highest filled and the lowest empty state are means over any states that are degenerate with them. Those within 0.3 eV can differ, since a flatter band nearby can outweigh that state.", "The rest of the states lies in shells that aren't named, such as most elements' outer s, or in no orbital, as between the atoms. Most metals' empty p shells aren't projected on, so their neighbours' counts and shares take in part of that weight.", "The d shell of Y is wide enough to take in part of the neighbours' states, so its weight in the filled states can be too high.", "These states are calculated without spin–orbit coupling, which would split Bi 6p.", "The remaining notes are on the crystal's structure and ground state.", "Without spin–orbit coupling, the gap in r²SCAN+rVV10 of a compound of Pb, Bi or Po can be far wider than the real one, as it is in PbTe and Bi₂Te₃.", "With spin–orbit coupling a gap in r²SCAN+rVV10 is usually too narrow, so it needn't be nearer the real one than the gap without."], "structure": {"cell": {"a": 11.39, "b": 3.888, "c": 12.734, "beta": 116.54}, "sites": [["Y", "2e", 0.0591, 0.25, 0.1474], ["Y", "2e", 0.2571, 0.25, 0.7239], ["Bi", "2e", 0.4112, 0.25, 0.1111], ["Ga", "2e", 0.8224, 0.25, 0.5966], ["S", "2e", 0.0317, 0.25, 0.7572], ["S", "2e", 0.2723, 0.25, 0.3716], ["S", "2e", 0.499, 0.25, 0.7306], ["S", "2e", 0.6411, 0.25, 0.1032], ["S", "2e", 0.842, 0.25, 0.9369], ["S", "2e", 0.8453, 0.25, 0.4321]], "relaxed_in": "r²SCAN+rVV10", "starting_structure": "a calculated one from the Open Quantum Materials Database"}, "values": {"filled_shells": {"Y 4d": {"electrons_per_atom": 1.7, "centre_eV": null, "lower_mark_eV": null, "upper_mark_eV": -1.0}, "Bi 6s": {"electrons_per_atom": 1.9, "centre_eV": -9.84, "lower_mark_eV": -13.3, "upper_mark_eV": -3.5}, "Bi 6p": {"electrons_per_atom": 2.1, "centre_eV": null, "lower_mark_eV": null, "upper_mark_eV": -1.6}, "Ga 4s": {"electrons_per_atom": 0.9, "centre_eV": -7.23, "lower_mark_eV": -12.7, "upper_mark_eV": -4.5}, "Ga 4p": {"electrons_per_atom": 1.6, "centre_eV": null, "lower_mark_eV": null, "upper_mark_eV": -2.0}, "S 3p": {"electrons_per_atom": 4.7, "centre_eV": -1.86, "lower_mark_eV": -3.9, "upper_mark_eV": -0.6}}, "shares_within_0.3_eV_of_the_valence_band_top_percent": {"S 3p": 90, "Y 4d": 3, "Bi 6s": 3, "Bi 6p": 2, "the rest": 2}, "shares_within_0.3_eV_of_the_conduction_band_bottom_percent": {"Bi 6p": 30, "Y 4d": 29, "S 3p": 16, "Ga 4s": 10, "Ga 4p": 1, "the rest": 14}, "shares_of_the_highest_filled_state_percent": {"S 3p": 91, "Bi 6s": 5, "Bi 6p": 1, "Y 4d": 1, "the rest": 2}, "shares_of_the_lowest_empty_state_percent": {"Bi 6p": 29, "Y 4d": 29, "S 3p": 14, "Ga 4s": 12, "Ga 4p": 1, "the rest": 15}}, "ground_state": {"method": "r²SCAN+rVV10", "program": "our DFT code", "energy_above_hull_meV_per_atom": 44, "magnetic_order": "none"}, "notes_on_the_results": {"notes": ["Part of Y 4d lies far down, among the s bands, which pull its lower mark down to −11.7 eV, and can pull its centre too, which comes out at −3.30 eV, so neither is given as a value.", "Part of Bi 6p lies far down, among the s bands, which pull its lower mark down to −11.4 eV, and can pull its centre too, which comes out at −3.90 eV, so neither is given as a value.", "Part of Ga 4p lies far down, among the s bands, which pull its lower mark down to −11.9 eV, and can pull its centre too, which comes out at −5.67 eV, so neither is given as a value."]}, "run_times": {"this_property": ["Our DFT code, r²SCAN+rVV10 single point with density of states (20 atoms, 63 k-points, 420-point k-mesh for the density of states): 60 s on 16 vCPUs (AMD EPYC)."]}}